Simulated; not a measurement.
{"formula": "TlGaSe2", "space_group": "I4/mcm", "property": "Seebeck coefficient against doping and temperature", "of": {"carriers": "holes"}, "method": {"name": "Boltzmann equation at a constant relaxation time, on HSE06's bands with spin–orbit coupling, as our own script fitted them to its levels and r²SCAN's", "program": "The DFT code and BoltzTraP2 26.3.1", "known_error": "In our tests on 16 doped crystals with gaps under 1 eV in r²SCAN, it missed 66 measured coefficients by 20 μV/K in the median, and nine in ten by under 70."}, "notes": ["BoltzTraP2 interpolated the bands from 107 k-points that symmetry leaves distinct, and misses further points near the edges by about 1 meV.", "Each mass is that of one parabolic band with as many holes and the same conductivity or Seebeck coefficient. Those are of the holes alone, and count the undoped crystal's own among them.", "The values without an axis are for grains of all orientations side by side.", "While one sign of carrier conducts, the coefficient depends on how the relaxation time changes with energy, and not on its length. The second set of values has scattering in proportion to the density of states, which in doped crystals missed measurements by more, nearly always falling short, and sometimes had the wrong sign.", "The highest power factor is sought among the dopings of 10¹⁷ to 10²¹ per cm³ that give the coefficient the carriers' own sign, and leave the Fermi level within 0.5 eV of the gap.", "Doping only moves the Fermi level in the static crystal's bands, which is crude at 10²¹ per cm³. Phonon drag and polarons are left out, and whether the crystal can be so doped or so heated isn't calculated.", "The remaining notes are on the crystal's structure and ground state.", "The measured crystal that matches it was made under high pressure, and may be only metastable at normal pressure.", "Without spin–orbit coupling, a narrow gap in r²SCAN+rVV10 of a compound of Sb, Te, Hg or Tl can be too wide as well as too narrow.", "With spin–orbit coupling a gap in r²SCAN+rVV10 is usually too narrow, so it needn't be nearer the real one than the gap without."], "caution": "Some of these results are doubtful; see the notes after them.", "structure": {"cell": {"a": 8.025, "c": 6.42}, "sites": [["Tl", "4a", 0, 0, 0.25], ["Ga", "4b", 0, 0.5, 0.25], ["Se", "8h", 0.1613, 0.6613, 0]], "relaxed_in": "r²SCAN+rVV10", "starting_structure": "a measured one from the Crystallography Open Database"}, "values": {"net_doping_per_cm3": [1e+18, 1e+19, 1e+20, 1e+21], "seebeck_coefficient_microvolt_per_K": {"300 K": [487, 290, 107, 21], "600 K": [558, 363, 172, 41], "900 K": [266, 401, 214, 62]}, "seebeck_coefficient_with_scattering_by_density_of_states_microvolt_per_K": {"300 K": [459, 263, 85, 3], "600 K": [520, 331, 140, 7], "900 K": [-52, 350, 176, 14]}, "seebeck_coefficient_by_axis_microvolt_per_K": {"a": {"300 K": [485, 288, 106, 17], "600 K": [556, 360, 168, 34], "900 K": [402, 399, 209, 51]}, "c": {"300 K": [536, 337, 143, 41], "600 K": [591, 419, 224, 82], "900 K": [-315, 419, 282, 120]}}, "conductivity_over_relaxation_time_1e18_per_ohm_m_s": {"300 K": [0.054, 0.54, 5.2, 36], "600 K": [0.051, 0.5, 4.9, 34], "900 K": [0.081, 0.47, 4.5, 33]}, "conductivity_over_relaxation_time_by_axis_1e18_per_ohm_m_s": {"a": {"300 K": [0.078, 0.78, 7.4, 46], "600 K": [0.072, 0.72, 6.9, 44], "900 K": [0.098, 0.66, 6.3, 41]}, "c": {"300 K": [0.0052, 0.054, 0.7, 15], "600 K": [0.0075, 0.075, 0.85, 15], "900 K": [0.046, 0.097, 1.0, 15]}}, "undoped_seebeck_coefficient_microvolt_per_K": {"600 K": -116, "900 K": -102}, "undoped_seebeck_coefficient_with_scattering_by_density_of_states_microvolt_per_K": {"600 K": -470, "900 K": -326}, "undoped_seebeck_coefficient_by_axis_microvolt_per_K": {"a": {"600 K": 161, "900 K": 117}, "c": {"600 K": -672, "900 K": -489}}, "undoped_conductivity_over_relaxation_time_1e18_per_ohm_m_s": {"600 K": 0.004, "900 K": 0.073}, "undoped_conductivity_over_relaxation_time_by_axis_1e18_per_ohm_m_s": {"a": {"600 K": 0.004, "900 K": 0.07}, "c": {"600 K": 0.004, "900 K": 0.079}}, "undoped_carriers_of_each_sign_per_cm3": {"600 K": 3.2e+16, "900 K": 6e+17}, "fermi_level_below_the_valence_band_top_eV": {"300 K": [-0.09, -0.03, 0.07, 0.38], "600 K": [-0.22, -0.1, 0.04, 0.37], "900 K": [-0.36, -0.2, 0.0, 0.35]}, "conductivity_mass_in_electron_masses": {"300 K": [0.53, 0.53, 0.55, 0.79], "600 K": [0.56, 0.56, 0.58, 0.82], "900 K": [0.6, 0.61, 0.63, 0.86]}, "seebeck_mass_in_electron_masses": {"300 K": [0.95, 0.94, 0.84, 0.69], "600 K": [0.84, 0.84, 0.8, 0.69], "900 K": [0.8, 0.8, 0.78, 0.7]}, "highest_power_factor_over_relaxation_time_1e10_W_per_m_K2_s": {"300 K": 6.6, "600 K": 14, "900 K": 22}, "doping_at_that_power_factor_per_cm3": {"300 K": 5e+19, "600 K": 1e+20, "900 K": 2e+20}, "seebeck_coefficient_at_that_power_factor_microvolt_per_K": {"300 K": 154, "600 K": 160, "900 K": 163}, "gap_of_these_bands_eV": 0.73}, "ground_state": {"method": "r²SCAN+rVV10", "program": "dft", "energy_above_hull_meV_per_atom": 0, "magnetic_order": "none"}, "notes_on_the_results": {"notes": ["The bands are r²SCAN's, corrected by a fit to HSE06's own levels at 36 k-points. Near the edges the fit misses a point that is left out of it by about 1 meV, on average.", "The bands have a gap of 0.73 eV, against a gap of 0.56 eV in r²SCAN with spin–orbit coupling.", "Within 0.3 eV of their top, the valence bands have maxima at the zone-boundary point k = (1, 0, 0) (one valley). Here k is in the reciprocal axes of the conventional cell. Valleys with a barrier of under 15 meV between them count as one.", "The undoped crystal's own electrons and holes change the coefficient by 10 μV/K or more up to 10¹⁸ per cm³ at 900 K, and the second set's often at heavier doping and lower temperature too. Those values hang on the gap, and on giving electrons and holes the same relaxation time.", "The undoped values hang on the gap, and the coefficient above all on the assumption that electrons and holes have the same relaxation time. At 600 K they hold only for a perfect crystal, since a real one's defects can outnumber so few carriers. At 300 K the gap is too wide for the sums to give them."]}, "run_times": {"this_property": ["r²SCAN single point, 2 runs (8 atoms): 6 s (45 k-points) and 8 s (192 k-points) on 4 vCPUs (AMD EPYC).", "r²SCAN single point with band energies, 3 runs (8 atoms, 5×5×5 k-mesh): from 9 s (bands at 18 k-points) to 19 s (bands at 95 k-points) on 4 vCPUs (AMD EPYC), summing to 37 s.", "r²SCAN+SOC single point with band energies, 3 runs (8 atoms, 96 k-points): from 10 s (bands at 27 k-points) to 15 s (bands at 49 k-points) on 16 vCPUs (Intel Xeon), summing to 40 s.", "r²SCAN+SOC single point with band energies, 2 runs (8 atoms, 96 k-points): 27 s (bands at 6 k-points) and 37 s (bands at 7 k-points) on 4 vCPUs (Intel Xeon).", "Gaussian-process model of a hybrid's correction to the bands, 3 runs: 1 to 2 s each on 4 vCPUs, summing to 4 s.", "HSE06+SOC single point with band energies, 2 runs (8 atoms, 3×3×3 k-mesh, light settings): 69 s (bands at 18 k-points) and 72 s (bands at 12 k-points) on 16 vCPUs (Intel Xeon).", "BoltzTraP2, band interpolation and Boltzmann transport (8 atoms, 3 bands, 107 irreducible k-points): 3 s on 4 vCPUs (AMD EPYC).", "BoltzTraP2, band interpolation and search for valleys (8 atoms, 3 bands, 107 irreducible k-points): 2 s on 4 vCPUs (Intel Xeon).", "Together these used 57 vCPU-minutes."]}}